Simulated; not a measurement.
{"formula": "Mg5InAl", "space_group": "P4/mmm", "property": "optical response and colour of a metal", "method": {"name": "r²SCAN", "program": "dft", "known_error": "In our tests on 21 metals, its reflectance near 633 nm missed the measured one by 4 percentage points in the median, but by 19 to 28 in copper, TiN and AuAl₂, and in an earlier test by 38 in VN."}, "notes": ["The spectrum is that of independent particles, without local fields or spin–orbit coupling. The free electrons' damping isn't calculated, but taken as 0.1 eV. The transitions between bands are smeared by 0.1 eV, and their lifetimes, which would smooth peaks and dips, are left out.", "A reflectance is a flat surface's at normal incidence, and the colour is that of its mirror reflection in daylight. They and ε are means over polarisations. The film is free-standing and has that mean ε, and the sunlight is AM1.5G. The sphere is far smaller than the wavelength, and a value for a range is a mean over photon energy.", "The lowest plasmon is taken as the first energy at which ε₁ rises through zero with an ε₂ under 2, or under 5 if that zero is sharp. The strongest peak of energy loss can lie far higher. Over 8 eV ε₁ often grazes zero, so the plasmon can be many eV wide, and another zero could have counted. Its energy hasn't been tested against measurement."], "values": {"unscreened_plasma_energy_of_free_electrons_eV": 6.24, "least_unscreened_plasma_energy_over_polarisations_eV": 6.07, "polarisation_of_plasmon_and_onset": "none, as they are those of the mean ε", "lowest_plasmon_eV": 11.41, "interband_onset_eV": null, "reflectance_percent": {"450 nm": 80, "550 nm": 79, "633 nm": 78, "650 nm": 79}, "permittivity_at_633_nm": {"ε1": -24, "ε2": 22}, "interband_ε2": {"0.5 eV": 117, "0.75 eV": 50, "1 eV": 30, "1.25 eV": 36, "1.5 eV": 52, "2 eV": 21, "3 eV": 7.1, "5 eV": 1.1}, "plasmonic_quality_−ε1/ε2_at_633_nm": 1.1, "colour_CIELAB": {"L*": 91, "a*": -1, "b*": -1, "C*": 1}, "sunlight_absorbed_by_an_opaque_piece_percent": 21, "daylight_through_a_10_nm_film_percent": 16, "width_of_hyperbolic_range_eV": 0.0, "absorption_of_a_small_sphere_in_water_um2_per_um3": {"400 to 700 nm": 7.8, "700 to 1350 nm": 2.8}, "mean_interband_ε2_from_800_to_2500_nm": 49}, "structure": {"cell": {"a": 4.628, "c": 7.578}, "sites": [["Mg", "1a", 0, 0, 0], ["Mg", "4i", 0, 0.5, 0.2855], ["In", "1c", 0.5, 0.5, 0], ["Al", "1d", 0.5, 0.5, 0.5]], "relaxed_in": "r²SCAN", "starting_structure": "a calculated one from the Alexandria database"}, "ground_state": {"method": "r²SCAN", "program": "dft", "energy_above_hull_meV_per_atom": 96, "magnetic_order": "none"}, "notes_on_the_results": {"notes": ["The free electrons' plasma energy is 6.24 eV (6.1 across c and 6.6 along c). With the transitions between bands, the lowest plasmon lies at 11.41 eV, where the mean ε₁ rises through zero and ε₂, with the free electrons' part, is 0.08.", "Up to 8 eV, the mean ε₂ of the transitions between bands has a local peak of 52 at 1.5 eV. It is already over 1 at 0.3 eV, the lowest energy that is looked at, so no onset is given. A clear window, in which it stays under 1 just above the plasmon, is looked for only where the plasmon lies under 5 eV.", "At 633 nm, by axis, ε is −20 + 25i across c and −34 + 17i along c. Depending on the polarisation, it reflects 74% across c and 87% along c, a contrast of 13 points.", "The absorption of a small sphere of it in water has no strong, clear peak between 0.5 and 5 eV, but rises to 197 μm² per μm³ by 5 eV. The sphere's plasmon needs ε₁ near −3.5 and a small ε₂.", "From 1.27 eV to 1.40 eV, ε₁ is negative for one polarisation and positive for another. But to count as hyperbolic it has to be larger in size than ε₂ in both, and no such range is 0.05 eV wide. Within that stretch it comes nearest at 1.32 eV, where ε is 1.6 + 41i across c and −30 + 48i along c."]}, "run_times": {"this_property": ["r²SCAN single point with independent-particle optics (7 atoms, 384 k-points, 192-point k-mesh for the optics, 82 bands, k·p interpolation between the k-points): 88 s on 4 vCPUs (Intel Xeon)."]}}